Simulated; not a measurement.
{"title": "A matched pair for the selective deposition of Mo: MoOCl₄, with no inhibitor, on Mo(110) and on H-terminated cristobalite", "precursor": "MoOCl₄ [tetrachlorooxomolybdenum]", "co-reactant": "H₂ [hydrogen]", "series": ["Selective deposition: each precursor, with no inhibitor, on two surfaces. The first is bare Mo(110), and the second is α-cristobalite SiO₂(101) with 4.9 Si–H per nm²", "Selective deposition: MoOCl₄ [tetrachlorooxomolybdenum], with no inhibitor, on two surfaces. The first is bare Mo(110), and the second is each member in turn"], "method": "Plane-wave PAW DFT, on periodic slabs. Learned potentials quenched any glass and proposed the poses and paths, and r²SCAN+rVV10 refined the lowest, so it gives the structures, bond lengths and charges. The other functionals' energies are single points on those structures, with hybrids only where the slab has a gap. A lower pose or path may exist, and only a few sorts of first reaction were searched.", "known_errors": "Such calculations failed our test of whether they predict a measured selectivity. A kinetic rule, which we fixed beforehand, turned their energies into a call of growth on one surface, on the other, or with no selectivity. It was right for 22 of 50 published cases (44%), where always saying “no selectivity” is right for 25. Of the 25 selective cases it got 6 and had 3 backwards, and it called 9 of the other 25 selective. Where all the functionals agreed it was right for 19 of 38. On 24 further cases it got 11, as does that same guess. This tests the slabs, the energies and that rule together, and says nothing of any one energy's accuracy. The simpler comparisons of rates that are given here weren't tested themselves, and neither they nor the methods' agreement should be read as a forecast of whether or where a film grows. Each surface is one small, ideal patch, which is taken to stay as it is. A rate is that of the most reactive site that was found, however scarce, so a face with few such sites can seem as reactive as one with many. Steps, grain boundaries, dirt, later reactions, the precursor's decomposition in the gas and the growth of nuclei are left out, so a ratio of first steps' rates isn't a film's selectivity. This method's transition states missed our check against measurements: r²SCAN+rVV10 put 18 of 19, mostly of small molecules on silicon and metals, lower against the gas than experiments do, and was off by 0.38 eV on average (76% of their mean size, or 3.7 decades in a rate at 250 °C), and rev-vdW-DF2 by 0.30 eV (59%). A second check judged r²SCAN+rVV10's mean errors by pass marks that we fixed beforehand. Its measurements are mostly of small molecules, and its desorptions mostly of weakly bound ones, near 200 K. The 55 free-energy barriers to desorption from metals were 22% off, mostly too high, which passes, but is no better than guessing one value for all (rev-vdW-DF2 was 30% off, mostly too low, and misses). Without Au and Ag r²SCAN+rVV10's error is 32%, which would miss. The 31 on bare oxides and graphite were 18% off, which passes (rev-vdW-DF2 was 29% off, and misses). The 20 prefactors of desorption were 1.5 decades off, mostly too high, which only just passes, but is no better than guessing one value for all. The 16 free-energy barriers to a first reaction on metals were 26% off, mostly too low, which misses (rev-vdW-DF2 was 26% off, mostly too low, and misses). The 14 free-energy barriers to a layer's decomposition on metals were 51% off, mostly too high, which misses, and is no better than guessing one value for all (rev-vdW-DF2 was 50% off, and misses). The worst was four times too high, in a perfect layer that left its fragments no free site, and 3 more layers gave no value. The 10 chances that a precursor reacts at a collision were 4.2 decades off, too high in 8, which misses, and is no better than guessing one value for all (rev-vdW-DF2 was 4.0 decades off, too high in 8, and misses). About half of those references are our estimates from the dose that saturates a face, whereas the calculation is for its best site. The 12 chances that H₂ or CH₄ reacts at a collision with a metal were 1.6 decades off, too high in 12, which passes (rev-vdW-DF2 was 1.0 decades off, too high in 10, and passes). The 43 full layers' densities were 27% off, which misses. On metals the outcome was right for 42 of 43 molecules that react on heating, and 18 of 27 that leave whole, which misses. Another 5 of its slowest cases hadn't ended. No rate was checked for a precursor of Mo, Ru or Hf, on a native oxide, or for any precursor on a layer.", "definitions": "Energies are electronic ones, in eV, with no zero-point term. A binding energy, a top and a reaction energy count from the surface and the molecule apart, and are negative where they lie lower. A reaction's top is its highest saddle, or what stands in for one, and its products may lie higher still. Its barrier is that top above the whole molecule's bound state, as it's given. No barrier was searched between that state and the gas or a path's start, so the desorption barrier is taken as the binding's size. A reaction's values are those of the site where its path was followed, and its product may lie lower at another. A table of the fastest reaction's rates takes each method's own fastest at each temperature. A star marks what is bound to the surface, and ·H a molecule or ligand that has taken up a hydrogen.", "rates": {"about": "Rates are by transition-state theory, from each named method's energies on r²SCAN+rVV10's structures, with a value for each temperature. The spread is the range of the methods' logarithms. rev-vdW-DF2 and optB88-vdW are close kin, so their agreement shows little. Gases are ideal, with their translation, rigid rotation, symmetry number and spin. Calculated vibrations are r²SCAN+rVV10's harmonic ones, of the whole molecule and of the surface's light atoms that it engages. A small imaginary one counts as real, and any under 50 cm⁻¹ is raised to that. Estimated vibrations come from a rule of ours, which turns a gas's rigid motions into soft vibrations and is fitted to calculated ones, so their prefactors are only typical ones. On 919 calculated states, most of them outside that fit, it misses the free energy's thermal part by 12% on average (about 13-fold in a rate at 280 °C), and by far more with bulky ligands, so it's shifted to match a like calculated state where there is one. Every site is taken to cover 0.2 nm², to match the calculated one, to ignore its neighbours and to trap each molecule that strikes it while it's empty. Desorption follows from that by detailed balance. “At once” marks a constant over kT/h, about 10¹³ s⁻¹, where this theory fails and no spread is given. A reaction's rate is how fast an unreacted site is converted for good, if that were its only reaction. A product can fall back until its by-product leaves, or until a further step uses it up, which is assumed to take a second. Only the time that a site spends unreacted is counted, so a rate can exceed that step's. An H atom that splits off an arriving molecule on a metal is assumed not to return. The rate includes the wait for a molecule, so it can't exceed the collisions, and methods that all reach that limit may still differ on the barrier. Tunnelling, other conformers and a weakly bound molecule's free gliding are left out, so the spread isn't the whole error. These are single steps on an ideal face, and not rates of growth.", "celsius": [250, 400, 550], "pressures_Pa": {"precursor": 10, "co-reactant": 100}}, "surfaces": {"Mo(110)": {"is": "bare Mo(110)", "work_function_eV": {"r²SCAN+rVV10": 4.74}}, "H-terminated cristobalite": {"is": "α-cristobalite SiO₂(101) with 4.9 Si–H per nm²", "slab's_band_edges_from_the_vacuum_eV": {"r²SCAN+rVV10": {"highest_filled": -8.14, "lowest_empty": -0.74}, "HSE06-D3(BJ)": {"highest_filled": -8.93, "lowest_empty": -0.38}}}}, "precursor_on_the_clean_surfaces": {"Mo(110)": {"cell": "1.12 nm², 64 atoms before the gas, 3×3 k-points and 540 eV", "doubts": ["Some of these results are doubtful; see the notes after them."], "whole_molecule": "No adsorbed state in which it stays whole is given.", "fastest_reaction_by_r²SCAN+rVV10_at_400_C": {"equation": "MoOCl₄ → MoOCl₃* + Cl*", "doubts": ["Some of these results are doubtful; see the notes after them."], "sort": "scission of its Mo–Cl bond", "bader_charge_of_the_gas's_atoms_at_its_end_e": -2.13, "reaction_energy_eV": {"r²SCAN+rVV10": -7.1, "rev-vdW-DF2": -6.48, "optB88-vdW": -6.42, "spread": "0.68 eV (10%)"}, "vibrations": "calculated", "notes_on_the_results": {"doubts": ["No barrier was found on the path to its product, so its rate is an upper limit."]}}, "log10_rate_of_the_fastest_reaction_per_site_per_second": {"r²SCAN+rVV10": [4.2, 4.1, 4.1], "rev-vdW-DF2": [4.2, 4.1, 4.1], "optB88-vdW": [4.2, 4.1, 4.1], "spread": [0.0, 0.0, 0.0]}, "other_reactions": [{"equation": "MoOCl₄ → MoCl₄* + O*", "doubts": ["Some of these results are doubtful; see the notes after them."], "r²SCAN+rVV10": {"top_eV": -6.28, "reaction_energy_eV": -8.04}, "notes_on_the_results": {"doubts": ["Its saddle is DFT's version of a proposed path's top, and wasn't joined to the reactants and the product, so a higher one may lie on the way.", "Its reaction energy is that of a lower form of the product, to which no way was calculated."]}}], "notes_on_the_results": {"doubts": ["No bound state of the whole molecule was found.", "The search for poses also met a reacted state (MoOCl₄ → MoOCl* + Cl* + Cl* + Cl*) at about -8.4 eV in r²SCAN+rVV10, below the bound molecule and every product on the surface that is given. No path to it is given, so the molecule may be held more firmly than these values and rates suggest."]}}, "H-terminated cristobalite": {"cell": "1.63 nm², 104 atoms before the gas, 1×1 k-points and 540 eV", "doubts": ["Some of these results are doubtful; see the notes after them."], "whole_molecule": {"held_by": "no bond or hydrogen bond, going by distances", "shortest_distances_Å": {"its Mo to the face's H": 2.45}, "bader_charge_of_the_bound_molecule_e": -0.03, "binding_energy_eV": {"r²SCAN+rVV10": -0.51, "rev-vdW-DF2": -0.43, "optB88-vdW": -0.63, "HSE06-D3(BJ)": -0.69, "ωB97M-V": -0.55, "spread": "0.26 eV (51%)"}, "vibrations": "calculated", "desorption": {"log10_rate_constant_per_second": {"r²SCAN+rVV10": [12.9, "at once", "at once"], "rev-vdW-DF2": ["at once", "at once", "at once"], "optB88-vdW": [11.8, 12.9, "at once"], "HSE06-D3(BJ)": [11.1, 12.4, 13.1], "ωB97M-V": [12.5, "at once", "at once"]}}}, "fastest_reaction_by_r²SCAN+rVV10_at_400_C": {"equation": "Si–H* + MoOCl₄ → Si–Cl* + MoHOCl₃", "sort": "a swap of its Cl for the hydrogen of the face's Si–H", "lengths_at_its_top_Å": {"Si–H, parting": 1.61, "Si–Cl, forming": 2.5, "Mo–H, forming": 1.85}, "barrier_eV": {"r²SCAN+rVV10": 1.12, "rev-vdW-DF2": 1.11, "optB88-vdW": 1.16, "HSE06-D3(BJ)": 1.13, "ωB97M-V": 1.17, "spread": "0.06 eV (5%)"}, "top_eV": {"r²SCAN+rVV10": 0.61, "rev-vdW-DF2": 0.68, "optB88-vdW": 0.54, "HSE06-D3(BJ)": 0.44, "ωB97M-V": 0.61, "spread": "0.24 eV (39%)"}, "reaction_energy_with_the_by_product_in_the_gas_eV": {"r²SCAN+rVV10": -0.34, "rev-vdW-DF2": -0.24, "optB88-vdW": -0.24, "HSE06-D3(BJ)": -0.51, "ωB97M-V": -0.63, "spread": "0.39 eV (115%)"}, "desorption_barrier_of_the_by_product_eV": {"r²SCAN+rVV10": 0.34, "rev-vdW-DF2": 0.27, "optB88-vdW": 0.41, "HSE06-D3(BJ)": 0.46, "ωB97M-V": 0.38, "spread": "0.19 eV (56%)"}, "vibrations": "calculated", "log10_prefactor_per_second_at_400_C": 12.2}, "log10_rate_of_the_fastest_reaction_per_site_per_second": {"r²SCAN+rVV10": [-7.1, -5.7, -4.7], "rev-vdW-DF2": [-7.9, -6.2, -5.2], "optB88-vdW": [-6.4, -5.1, -4.2], "HSE06-D3(BJ)": [-5.5, -4.4, -3.6], "ωB97M-V": [-7.2, -5.7, -4.7], "spread": [2.4, 1.8, 1.6]}, "other_reactions": [{"equation": "Si–H* + MoOCl₄ → Si–(MoOCl₄·H)*", "r²SCAN+rVV10": {"top_eV": 0.77, "reaction_energy_eV": -0.55}, "notes_on_the_results": {"doubts": ["At 400 °C its product mostly falls back."]}}, {"equation": "MoOCl₄ → MoOCl₄*, with its Mo=O added across a bond of the face's Si, which opens", "r²SCAN+rVV10": {"top_eV": 1.01, "reaction_energy_eV": 0.47}, "notes_on_the_results": {"doubts": ["At 400 °C its product mostly falls back."]}}], "notes_on_the_results": {"doubts": ["D3's coefficients for Mo switch near these structures, by a step of about 0.08 eV for each such atom, so HSE06-D3(BJ)'s values are less sure."]}}}, "co_reactant_on_the_clean_surface": {"Mo(110)": {"cell": "1.12 nm², 64 atoms before the gas, 3×3 k-points and 510 eV", "whole_molecule": {"held_by": "2 bonds between its H and the face's Mo", "shortest_distances_Å": {"its H to the face's Mo": 1.88}, "its_most_stretched_bond": "H–H, by 17%", "bader_charge_of_the_bound_molecule_e": -0.17, "binding_energy_eV": {"r²SCAN+rVV10": -0.5, "rev-vdW-DF2": -0.4, "optB88-vdW": -0.35, "spread": "0.15 eV (30%)"}, "vibrations": "calculated", "desorption": {"log10_prefactor_per_second_at_400_C": 14.4, "log10_rate_constant_per_second": {"r²SCAN+rVV10": [10.2, 11.2, 11.7], "rev-vdW-DF2": [11.1, 11.9, 12.3], "optB88-vdW": [11.6, 12.3, 12.6], "spread": [1.4, 1.1, 0.9]}}}, "fastest_reaction_by_r²SCAN+rVV10_at_400_C": {"equation": "H₂ → H* + H*", "doubts": ["Some of these results are doubtful; see the notes after them."], "sort": "scission of its H–H bond", "lengths_at_its_top_Å": {"H–H, parting": 1.06}, "bader_charge_of_the_gas's_atoms_at_its_end_e": -0.98, "barrier_eV": {"r²SCAN+rVV10": 0.05, "rev-vdW-DF2": 0.07, "optB88-vdW": 0.08, "spread": "0.03 eV"}, "top_eV": {"r²SCAN+rVV10": -0.45, "rev-vdW-DF2": -0.34, "optB88-vdW": -0.27, "spread": "0.18 eV (40%)"}, "reaction_energy_eV": {"r²SCAN+rVV10": -1.62, "rev-vdW-DF2": -1.41, "optB88-vdW": -1.33, "spread": "0.29 eV (18%)"}, "vibrations": "calculated", "log10_prefactor_per_second_at_400_C": 13.0, "notes_on_the_results": {"doubts": ["By r²SCAN+rVV10 at 400 °C its H could return within a second, so its rate holds only if that H is carried off."]}}, "log10_rate_of_the_fastest_reaction_per_site_per_second": {"r²SCAN+rVV10": [6.2, 6.2, 6.1], "rev-vdW-DF2": [6.2, 6.1, 6.0], "optB88-vdW": [6.2, 6.0, 5.9], "spread": [0.0, 0.2, 0.2]}}}, "comparison": {"about": "These are calculated steps on ideal slabs, and no forecast of whether or where a film grows, even where the methods agree. A rule that we built on such steps called 22 of 50 published cases of selective deposition rightly (44%), where always saying “no selectivity” gets 25. What follows comes from the same states as the rates above. The precursor's uptake is how often an empty site gains it for at least a second. Where the bound molecule stays that long, every collision is assumed to count, less any that a calculated saddle before that state turns back. Otherwise it's the collisions times the chance of its likeliest reaction that leaves its central atom there. It has a range where a product can fall back or carry that atom off, or where the whole molecule, if it ignored its neighbours, would fill most sites but leaves within a second, as the further step that uses that state up takes a second or no time. Where r²SCAN+rVV10 has a by-product leave within that second, its calculated exit is the further step, and gives no range.", "log10_of_the_precursor's_uptake_on_Mo(110)_over_that_on_H-terminated cristobalite": {"r²SCAN+rVV10": ["11.3 to 13.4", "9.8 to 14.1", "8.8 to 14.8"], "rev-vdW-DF2": ["12.0 to 14.8", "10.3 to 15.4", "9.2 to 15.8"], "optB88-vdW": ["10.6 to 13.3", "9.2 to 14.2", "8.3 to 14.8"], "spread": [1.5, 1.3, 1.0]}, "at_400_C": "By r²SCAN+rVV10, on Mo(110) the precursor is taken up by reacting (MoOCl₄ → MoOCl₃* + Cl*), at about 10^4 s⁻¹. On Mo(110) DFT didn't search for a barrier on the way to that path's start, so the rate may be too high. On H-terminated cristobalite the precursor is taken up by reacting (Si–H* + MoOCl₄ → Si–(MoOCl₄·H)*), at under 10^-10 s⁻¹, or at about 10^-6 s⁻¹ if the product of another path (Si–H* + MoOCl₄ → Si–Cl* + MoHOCl₃), which can fall back or desorb, is used up at once. Its calculated uptake is at least tenfold faster on Mo(110) by all 3 methods."}, "run_times": {"about": "Measured hours of all the calculations that this pair draws on, most of which other records share. A card is a GPU.", "programs": ["dft", "dft", "PET-MAD-S 1.6.0", "simple-dftd3 1.7"], "r²SCAN+rVV10": {"core_hours": 380.02, "card_hours": 0.03}, "rev-vdW-DF2": {"core_hours": 16.68}, "optB88-vdW": {"core_hours": 17.01}, "HSE06-D3(BJ)": {"core_hours": 15.61}, "ωB97M-V": {"core_hours": 61.4}, "searches, and other runs": {"core_hours": 98.93, "card_hours": 0.07}}}